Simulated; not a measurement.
{"formula": "RbKSe3", "space_group": "Cmc2_1", "property": "relaxed structure and formation energy", "method": {"name": "r²SCAN+rVV10", "program": "dft"}, "notes": ["A learned potential took the relaxation's first steps, and DFT finished it. No distortion of lower symmetry was looked for, except any that an order of spins or orbitals brings, so the crystal may be unstable against one.", "The hull is built from a list of measured and predicted phases of these elements, in the same method. Most of those were relaxed by a learned potential and then loosely by DFT, which in a few left the potential's cell as it was.", "A label such as Se1 counts that element's sites, in the structure's order.", "The formation energy is relative to bcc Rb, bcc K and trigonal Se.", "Our list of phases has no other structure of this formula, so none was compared."], "caution": "Some of these results are doubtful; see the notes after them.", "values": {"formation_energy_eV_per_atom": -0.965, "energy_above_hull_meV_per_atom": 0, "cohesive_energy_eV_per_atom": 2.94, "band_gap_eV": 1.0, "gap_is_direct": false, "least_direct_gap_eV": 1.14, "density_g_per_cm3": 3.83, "volume_Å3_per_atom": 31.35, "magnetic_order": "none", "dimensions_of_bonding": 3, "is_polar": true, "nearest_neighbours_Å": {"Se–Se": 2.39, "K–Se": 3.26, "Rb–Se": 3.44}, "neighbours": {"Rb": "8 Se (7 at 3.44 to 3.51 and 1 at 4.01 Å) and 1 K at 3.79 Å [2 more Se at 4.32 Å]", "K": "8 Se at 3.26 to 3.60 Å", "Se1": "2 Se at 2.39 Å (102° apart), 2 K at 3.26 and 3.60 Å and 2 Rb at 3.45 and 4.01 Å", "Se2": "1 Se at 2.39 Å, 3 K (1 at 3.36, 1 at 3.45 and 1 at 3.48 Å) and 3 Rb (1 at 3.44, 1 at 3.48 and 1 at 3.51 Å)"}, "lowest_mixture_of_other_formulas": [{"formula": "K2Se3", "space_group": "Cmc2_1", "share_of_atoms": 0.5, "formation_energy_eV_per_atom": -0.957, "structure_is_from": "the Materials Project"}, {"formula": "Rb2Se3", "space_group": "Cmc2_1", "share_of_atoms": 0.5, "formation_energy_eV_per_atom": -0.967, "structure_is_from": "the Materials Project"}], "energy_above_that_mixture_meV_per_atom": -3}, "structure": {"cell": {"a": 7.789, "b": 10.443, "c": 7.707}, "sites": [["Rb", "4a", 0, 0.0753, 0], ["K", "4a", 0, 0.4008, 0.2178], ["Se", "4a", 0, 0.2899, 0.6597], ["Se", "8b", 0.2378, 0.3367, 0.845]], "relaxed_in": "r²SCAN+rVV10", "before_relaxation": {"source": "a calculated one, made by putting other elements into a structure from the Materials Project or the Crystallography Open Database and relaxing it with the learned potential PET-OMat", "space_group": "Cmc2_1", "cell": {"a": 7.912, "b": 10.795, "c": 7.907}, "sites": [["Rb", "4a", 0, 0.0794, 0], ["K", "4a", 0, 0.4025, 0.2223], ["Se", "4a", 0, 0.2916, 0.6666], ["Se", "8b", 0.2391, 0.3356, 0.8469]]}}, "notes_on_the_results": {"notes": ["The relaxed crystal is itself among the listed phases, one from our own calculations.", "No moments survive from a start with parallel spins.", "The band gap is indirect, from a point near k = (0.62, 0, 0) to the zone-boundary point k = (0, 1, 0). The least direct gap lies at the zone-boundary point k = (0, 1, 0). Here k is in the reciprocal axes of the conventional cell.", "At its size, the gap in r²SCAN+rVV10 is typically 20 to 40% too narrow, by our tests, and can be under half the real one."], "on_the_method": {"known_error": "On compounds with a large volume per atom in our tests, it missed measured formation enthalpies by 0.06 eV per atom and volumes by 1.7% on average. Its competing phases and elements may have used any of our builds. Put on one zero, their energies agreed within 0.13 meV per atom in nine of ten, but about one magnetic run in fifty ended in another state."}}, "run_times": {"relaxation_and_ground_state": ["r²SCAN+rVV10 single point, 2 runs (10 atoms): 19 s (32 k-points, spin-polarised) and 20 s (128 k-points) on 4 vCPUs (Intel Xeon).", "r²SCAN+rVV10 relaxation (10 atoms, 60 k-points, 8 steps): 19 s on 16 vCPUs (AMD EPYC).", "r²SCAN+rVV10 single point with band energies (10 atoms, 36 k-points, bands at 53 k-points): 5 s on 16 vCPUs (AMD EPYC).", "r²SCAN+rVV10 single point with band energies, 2 runs (10 atoms, 36 k-points): 18 s (bands at 17 k-points) and 26 s (bands at 27 k-points) on 4 vCPUs (Intel Xeon).", "Together these used 12 vCPU-minutes."]}}